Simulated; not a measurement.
{"property": "adsorption energy beyond DFT", "adsorbate": "AlMe3", "adsorbate_name": "trimethylaluminium", "adsorbate_formula": "C3H9Al", "surface": "θ-TaN(0001), with a full layer of NH in the places of the next N", "series": ["Adsorption of the methylaluminium chlorides on θ-TaN(0001), with a full layer of NH in the places of the next N, changing the number of Cl", "Adsorption of compounds of Al on θ-TaN(0001), with a full layer of NH in the places of the next N, changing the ligands", "Adsorption of the compounds MMe3 on θ-TaN(0001), with a full layer of NH in the places of the next N, changing the central atom M", "Adsorption of AlMe3 on NHx-ended nitrides, changing the nitride"], "definition": "The energy of the slab with one adsorbate, less those of the relaxed clean slab and the free adsorbate, so that a negative one means binding. It has no zero-point, thermal or spin–orbit term.", "slab": "The slab was cut from the bulk crystal, with 7 atomic layers, and Ta outermost on both sides. The lowest 3 are held at the bulk's places. Its cell has 48 Ta, 48 N and 12 H, and one adsorbate on one side, which is 1.12 per nm².", "structures": "A value beyond DFT is from single points on r²SCAN+rVV10's lattice and structures, and not at its own minimum. The structure with the adsorbate is the lowest found in which it stays whole, from poses that learned potentials proposed. Its Al is bonded to 1 N of the surface. Within the slab 1 Ta–H bond formed.", "methods": {"RPA": "Exact exchange and the RPA's correlation on PBEsol's orbitals, with PAW, cutoffs of 570 eV for the orbitals and 200 eV for the response, and the DFT code's own corrections for that cutoff and for the mesh. It takes the whole slab, without spin, in a cell 26 Å high, with a shifted 2×2 mesh, and the free adsorbate in a box. The slab has Fermi–Dirac smearing of 0.1 eV.", "the functionals": "Plane-wave PAW DFT, with a dipole correction and Gaussian smearing of 0.2 eV, extrapolated to none. r²SCAN+rVV10 relaxed the slabs at a cutoff of 570 eV with a shifted 2×2 mesh, and their energies are single points with a shifted 3×3 mesh. rev-vdW-DF2 and vdW-DF2 each relaxed the lowest structure and its references again, with no search of its own (so a looser form may be lower in it) and with the slab scaled to its own lattice, at 510 eV (570 for vdW-DF2). The free adsorbate is in a box, at Γ with 0.01 eV of smearing, relaxed from a conformer that the learned potential OrbMol chose. The DFT code's cutoffs are the middle of a smooth edge, and its single points have its search for lower electronic states. The slab's runs have no spin."}, "known_errors": {"beyond DFT": "This sort of face and adsorbate is unchecked against measurements. In tests of convergence alone, a finer mesh or a higher response cutoff moved the RPA by 0.01 eV (1%) on average.", "the functionals": "This sort of face wasn't checked against measurements. On others r²SCAN+rVV10 mostly bound small adsorbates too strongly, with mean errors of 23% for atoms, radicals and CO on bare metals, 31% for other molecules there and 41% on bare conducting compounds. Against the RPA on its own structures, on Cu, Ru, Mo and TiN, r²SCAN+rVV10 bound molecules more strongly by 0.42 eV on average (44%, in 38 cases), and atoms and radicals by 0.45 eV (12%, in 17). rev-vdW-DF2 did so by 21% and 13%. In 70 random cases, two searches that were at least as thorough as this one differed by over 0.05 eV in five (by up to 1.2 eV, or about 50%), and in a sixth only one of them found a minimum with the molecule whole. So a lower structure is missed in a few per cent or more. In 25 cases, 1.3 to 2 times the area moved the energy by 0.02 eV on average (1%), and 0.19 at most. On ten metallic faces two more held layers moved CO's and O's energies by 0.06 eV on average (2%), and by 0.13 at most."}, "notes": ["θ-TaN has the structure of WC, and isn't the usual hexagonal phase, ε. Barrier films are mostly cubic or amorphous. The full, ordered layer is an idealised ending.", "The energies count from a single molecule, but its vapour can be largely dimers or larger clusters, from which it would bind less strongly."], "adsorption_energy_eV": {"RPA": -0.63, "r²SCAN+rVV10": -0.9, "rev-vdW-DF2": -0.67, "vdW-DF2": -0.37}, "agreement": "All the methods agree on the sign.", "structure": {"about": "In Å, from the slab's nearest atom, with z along the outward normal.", "cell_ang": [[10.15, 0.0, 0.0], [-5.075, 8.79, 0.0], [0.0, 0.0, 32.0]], "adsorbate": ["Al -2.39 -0.98 1.22", "C -0.74 -0.11 1.94", "H -0.92 -0.12 3.02", "H -0.57 0.94 1.68", "H 0.21 -0.65 1.80", "C -2.50 -2.84 1.95", "H -2.52 -2.75 3.04", "H -1.64 -3.48 1.73", "H -3.40 -3.41 1.69", "C -3.94 0.06 1.92", "H -3.72 0.19 2.99", "H -4.12 1.07 1.54", "H -4.90 -0.47 1.89"], "nearest_atoms_of_the_slab": ["H 0.00 0.00 0.00", "H -5.07 0.00 0.02", "N -2.50 -1.42 -0.79", "H -2.81 -2.31 -0.33", "H -2.54 -4.46 0.03", "H -2.55 1.51 0.03", "H -0.01 -2.94 0.04", "H -5.10 -2.95 0.04", "H -5.09 2.91 0.03", "H 0.00 2.90 0.03", "N 0.02 -0.01 -1.01", "N -5.11 -0.01 -0.99", "N -2.55 -4.42 -0.98", "N -2.55 1.46 -0.98", "H 2.53 -1.45 0.03", "N -5.09 -2.95 -0.97", "N 0.00 -2.95 -0.97", "N -5.09 2.91 -0.98", "N -0.01 2.91 -0.98", "H 2.52 1.44 0.03", "Ta -3.40 -0.04 -2.18", "N 2.53 -1.48 -0.98", "Ta -0.86 -1.49 -2.19"]}, "run_times": ["the RPA on PBEsol's orbitals, in the DFT code, 2 runs (108 to 121 atoms): 184 to 192 s each on one H200.", "the RPA on PBEsol's orbitals, for the free adsorbate, in the DFT code (13 atoms): 27 s on one H100."]}